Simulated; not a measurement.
{"step": "CH2NH2* → CH2* + NH2*", "face": "NiSi(010)", "about": "Part of a network of reactions for the thermal atomic layer deposition of NiSi on itself. The slab was cut from the crystal at rev-vdW-DF2's lattice (a = 5.156, b = 3.364, c = 5.600 Å), and is 6.7 Å thick, with its lowest 40% of atoms held and Ni and Si outermost. In rev-vdW-DF2 its surface energy is 16% above that of the lowest face that was tried, (111), at chemical potentials midway between those of the film's equilibria with its two neighbouring solids. In rev-vdW-DF2's tests of this slab with Cl, CO and an adatom, a finer k-mesh than the energies' moved an energy of adsorption by up to 0.01 eV (0.9%), a wider cell (where the site was the same) by 0.05 eV (3.9%), and more held layers by 0.03 eV (2.3%), where the percentages are of those energies' mean size. Large adsorbates in the wide cell also shift the top atoms sideways, by up to 0.5 Å, which those tests don't cover. ", "method": "Plane-wave PAW DFT in our DFT code. rev-vdW-DF2 made the structures and vibrations, from starts that learned potentials proposed, and r²SCAN+rVV10, optB88-vdW and RPBE are single points on those structures. optB88-vdW is close kin to rev-vdW-DF2, so their agreement shows little, and RPBE has no dispersion, so it binds large fragments too weakly. A star marks what is adsorbed. Each fragment is alone in its cell on a clean face, where a film that grows is crowded and rough. Energies are electronic, with no zero-point energy unless they say so. The slab is Ni40Si40, with its lowest 32 atoms held, in a cell of 1.16 nm² by 22.5 Å, with a dipole correction. Its k-mesh is 2×2 shifted for structures and 3×3 shifted for energies, which are extrapolated from a Gaussian smearing of 0.2 eV. Each energy had a search for lower electronic states. rev-vdW-DF2's also tested for a magnet, and the other methods have spin only where it found one. Wavenumbers are with the slab held still, so by the reduced mass the stretch of a bond to one of its atoms is too low, by up to about half where that atom is much the lighter. Reactants and products are each at their lowest found, and apart, from runs that aren't among those timed here. Atoms count as bonded within 1.22 times the sum of their covalent radii plus 0.1 Å, and hollows of different stacking aren't told apart.", "search": "The learned potential PET-MAD began 18 scans and 40 guesses with the bonds half made, and refined the lowest, which it also tried at 24 other places. Another learned potential climbed from 32 copies of the lowest tops. DFT tried 1 of the lowest paths, and a lower one may exist. Moves between sites and conformers are taken to be faster than the step. One calculator jumped between all these structures, which is the likely cause of any warning on its trajectory's energy.", "known_errors": ["Against 15 barriers of small molecules on Ru, Rh, Ir and NiAl, derived from measurements (three are those of functionals that match molecular beams, one of them RPBE), the mean absolute error was 0.41 eV (46% of the mean size) in rev-vdW-DF2, 0.50 (55%) in r²SCAN+rVV10, 0.35 (39%) in optB88-vdW and 0.16 (18%) in RPBE. On average rev-vdW-DF2 put the 7 from the gas 0.56 eV (77%) too low, the 5 splittings on the surface 0.29 eV (31%) too low and the 3 recombinations 0.28 eV (22%) too high. In rev-vdW-DF2, 29 differences between them of over 0.2 eV (0.87 on average) were 58% off, and 86% had the right sign. So rev-vdW-DF2 missed our pass mark (0.2 eV and 25%, with differences under 50% off and 85% right in sign). RPBE met it. Trends between faces are barely tested. No measured case had a halogen, a precursor or a large ligand, or was on Mo or a silicide.", "A random 162 steps were searched again on PET-MAD alone, about three times as hard and from another seed. In rev-vdW-DF2 its top was over 0.1 eV lower (about 14% of a typical barrier) in 24, and that much higher in 11. Only 10 of the lower ones were converged saddles that lead to the products, and those were at most 0.5 eV lower.", "As a test of the program alone, VASP made r²SCAN+rVV10 single points on the same structures for 1099 steps of smaller fragments without spin. Its barriers differed from our DFT code's by a mean 0.004 eV (0.6% of their mean size), and by at most 0.03."], "outcome": "The top is a saddle that was converged on DFT's forces, with a negative curvature along its mode. DFT relaxations from its two sides gave the structures before and after it. Those could stop at 0.05 eV/Å, so either may be a shelf and no true minimum.", "top_above_the_reactants_eV": {"rev-vdW-DF2": 1.25, "r²SCAN+rVV10": 1.3, "optB88-vdW": 1.16, "RPBE": 1.2, "range": "0.14 eV, 11% of their mean size (0.14 eV without RPBE)"}, "reaction_energy_eV": {"rev-vdW-DF2": -0.42, "r²SCAN+rVV10": -0.5, "optB88-vdW": -0.47, "RPBE": -0.45, "range": "0.08 eV, 17% of their mean size (0.08 eV without RPBE)", "signs": "agree"}, "rates": {"about": "By transition-state theory, at kT/h over the highest in free energy of the top and the two sides, with no tunnelling, diffusion or count of equivalent paths. Where two fragments meet, a constant is per site, and is to be multiplied by both coverages. The adsorbate's atoms vibrate harmonically on a rigid slab, with imaginary modes and those under 50 cm⁻¹ raised to that, which understates the entropy of what is loosely bound.", "°C": [200, 300, 400], "forward": {"rev-vdW-DF2_zero_point_change_to_the_top_eV": -0.17, "rev-vdW-DF2_prefactor_over_the_top_at_300_°C_per_s": "5.5e+13", "log10_rate_constant_per_s": {"rev-vdW-DF2": [2.2, 4.3, 5.9], "r²SCAN+rVV10": [1.6, 3.8, 5.4], "optB88-vdW": [3.1, 5.1, 6.5], "RPBE": [2.6, 4.7, 6.2], "range": [1.5, 1.3, 1.1], "range_without_RPBE": [1.5, 1.3, 1.1]}}, "backward": {"rev-vdW-DF2_zero_point_change_to_the_top_eV": -0.07, "rev-vdW-DF2_prefactor_over_the_top_at_300_°C_per_s": "3.1e+13", "log10_rate_constant_per_s": {"rev-vdW-DF2": [-3.6, -0.5, 1.6], "r²SCAN+rVV10": [-5.1, -1.8, 0.6], "optB88-vdW": [-3.3, -0.3, 1.8], "RPBE": [-3.4, -0.4, 1.8], "range": [1.8, 1.5, 1.2], "range_without_RPBE": [1.8, 1.5, 1.2]}}}, "in_rev-vdW-DF2": {"apart": {"CH2NH2*": "C to 1 Si; N to 1 Si", "CH2*": "C to 2 Si", "NH2*": "N to 2 Si"}, "along_the_path": {"before": {"eV_against_the_top_on_the_structures_mesh": -1.24, "parting_C1–N4_Å": 1.5, "bonded": "C to 1 Si; N to 1 Si"}, "top": {"eV_against_the_top_on_the_structures_mesh": 0.0, "parting_C1–N4_Å": 2.43, "bonded": "C to 1 Si; N to 1 Si"}, "after": {"eV_against_the_top_on_the_structures_mesh": -1.54, "parting_C1–N4_Å": 4.1, "bonded": "C to 2 Si; N to 1 Si"}}, "at_the_top": {"bonds_to_the_slab_Å": {"C1–Si(s)": [1.83], "N4–Si(s)": [1.78]}, "own_bonds_Å": {"C1–H2": 1.09, "C1–H3": 1.09, "N4–H5": 1.02, "N4–H6": 1.02}, "bader_charge_e": -1.29, "bader_charges_e": {"C1": -0.77, "H2": 0.06, "H3": 0.05, "N4": -1.38, "H5": 0.38, "H6": 0.38}, "work_function_eV": {"clean": 5.01, "with_it": 4.45}, "largest_move_of_a_slab_atom_Å": 0.14, "wavenumbers_cm-1": "248i 114 161 167 320 464 505 571 606 688 770 780 1322 1489 3002 3101 3365 3484", "structure_Å": "C1 0.00 0.00 1.71; H2 0.60 -0.11 2.62; H3 -1.05 0.27 1.88; N4 -0.64 -2.35 1.69; H5 -1.28 -2.44 2.47; H6 0.25 -2.82 1.88; Si(s) 0.79 0.20 0.08; Si(s) -1.32 -2.37 0.05"}}, "run_times": ["a search for a fragment's poses with the learned potential PET-MAD (86 atoms): 256 s on 16 vCPUs (Intel Xeon).", "a search for a step's saddles with the learned potential PET-MAD (86 atoms): 680 s on 16 vCPUs (AMD EPYC).", "rev-vdW-DF2 search for a saddle and its ends in our DFT code, with the learned potential PET-MAD choosing the steps (86 atoms): 456 s on 16 vCPUs (AMD EPYC).", "rev-vdW-DF2 relaxation of a slab in our DFT code (80 atoms): 40 s on 16 vCPUs (Intel Xeon).", "rev-vdW-DF2 single point on a slab in our DFT code, with a search for lower electronic states, 3 runs (80 to 86 atoms): 25 to 288 s each on 16 vCPUs (AMD EPYC, Intel Xeon).", "r²SCAN+rVV10 single point on a slab in our DFT code, with a search for lower electronic states, 2 runs (80 to 86 atoms): 176 to 243 s each on 16 vCPUs (Intel Xeon).", "optB88-vdW single point on a slab in our DFT code, with a search for lower electronic states, 2 runs (80 to 86 atoms): 48 to 133 s each on 16 vCPUs (Intel Xeon).", "RPBE single point on a slab in our DFT code, with a search for lower electronic states, 2 runs (80 to 86 atoms): 28 s each on 16 vCPUs (AMD EPYC).", "searches for saddles and their ends with a learned potential, and not DFT (86 atoms): 20 s on one shared H100.", "rev-vdW-DF2 force constants of an adsorbate by finite differences in our DFT code (86 atoms): 390 s on 16 vCPUs (AMD EPYC)."]}